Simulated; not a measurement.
{"material": "Mo on CdZnTe₂(001)", "family": "semiconductors under one contact", "design": {"semiconductor": "CdZnTe2", "face": "(001)", "contact": "Mo"}, "name": "Mo on CdZnTe₂(001)", "semiconductor": "CdZnTe2", "semiconductor_face": "(001)", "contact": "Mo", "contact_structure": "bcc", "contact_space_group": "Im-3m", "spin": "none, so any magnetic order is left out", "terminating_element": null, "segregated_element": null, "method": "Periodic cells of alternating semiconductor and contact, each with two interfaces and its own orientation of the contact, which takes the strain. The learned potential PET-MAD chose each cell's endings and arrangement. Our DFT code then relaxed all but the semiconductor's middle in r²SCAN (PAW, 480 eV). A barrier joins r²SCAN's Fermi level to the bulk's HSE06 band edges through the electrostatic potential in that middle, with spin–orbit coupling in the valence edge. It and the interface energy are means of the cell's two interfaces. The interface energy is against the bulk semiconductor and the strained contact, whose strain energy is the learned potential's, at the chemical potentials given, which are in the middle of any range that is left free, and against the pure element for any added atoms. That with no reservoir has each cell at the potentials that favour it least, of those that the two crystals allow with the difference between the two mixed elements held as given. A relaxation has settled once its forces are under 0.12 eV/Å and the next step promises under 0.03 eV, or once they are under 0.35 eV/Å and two steps have gained under 0.03 eV.", "check_against_measurements": {"summary": "The calculated electron barriers were compared with 84 published values, for cleanly laid metals and a few silicides on 16 semiconductors, and their difference between two semiconductors under one contact was 0.42 eV off (root mean square), or 0.38 eV without two partly finished cases. Diamond, SiC, GaN and ZnO were then set aside, as their barriers had been 0.6 to 1.2 eV off in separate checks of changing the contact, and on the other eleven it was 0.30 eV off, against 0.58 eV for predicting none, with barriers that were 0.16 eV too low on average, and nearly 0.4 eV on ZnS, ZnTe and CdTe. The difference between two contacts on one III–V crystal was worse than predicting none, and so was that between two nitrides or other such compounds on Si or Ge. On Ge, counting a later comparison, six of the seven contacts that were calculated under 0.35 eV measure 0.49 to 0.60. The ordered alloys, InAs, GaSb, AlSb, AlP, BP, BAs, BeTe, CdSe, the polar faces of CdS, compound contacts on any of these but Si and Ge, hole barriers, interface energies and the effect of changing the face are unchecked.", "properties": {"electron barrier": {"bar": "missed, with an error in a change of 0.42 eV, against a bar of 0.40 and 1.50 for predicting no change, once two partly finished cases are counted", "least_change_taken_as_resolved": "0.45 eV"}}, "failed": {"a barrier's change between two contacts on one III–V crystal": "an error in a change of 0.22 eV, against a bar of 0.40 and 0.17 for predicting no change", "a barrier's change between two nitrides or other such compounds on Si or Ge": "an error in a change of 0.36 eV, against a bar of 0.40 and 0.26 for predicting no change"}}, "notes": ["every interface is clean and at 0 K; the search lets the outer 3 to 4 Å of each crystal mix, which for a reactive metal can take up most or all of the contact, as that may be only 11 Å thick", "the search is short and can miss the lowest arrangement, and the barriers have no image lowering or band bending", "the k-mesh is shifted to leave out the zone's centre, so states at a band's very edge aren't sampled; a negative barrier means that the Fermi level lies in the band, and its size is rough", "VASP supplied the band edges' small steps from the k-mesh to the true extrema, and the spin–orbit shift", "the two mixed elements' chemical potentials differ as the energies of formation of CdTe and ZnTe do, or as nearly as the contact allows", "CdZnTe₂ is an ordered crystal, which stands for the alloy with equal parts", "a parent compound's calculated gap is 0.2 to 0.4 eV too narrow, so this crystal's is probably narrower than the real alloy's"], "caution": "Some of these results are doubtful; see the notes after them.", "electron_barrier_eV": 0.91, "hole_barrier_eV": 0.56, "hse06_band_gap_eV": 1.48, "interface_energy_J_per_m2": 1.37, "interface_energy_with_no_reservoir_J_per_m2": 1.71, "values_are": "means over the cells", "cells_without_a_result": 0, "barrier_standard_error_eV": 0.19, "barrier_standard_error_is": "from the difference between a cell's two interfaces", "chemical_potentials_against_the_elements_eV": {"Cd": -0.56, "Zn": -0.56, "Te": -0.56, "Mo": 0.0}, "cells": [{"contact_face": "(100)", "contact_strains_percent": [0.3, 0.3], "area_angstrom2": 39.9, "formula": "Cd7Mo32Te18Zn9", "electron_barrier_eV": 0.74, "hole_barrier_eV": 0.74, "interface_energy_J_per_m2": 1.33, "depth_of_the_deepest_atom_whose_bonding_differs_from_the_bulks_angstrom": 3.5, "k_mesh": [4, 4, 1], "largest_force_eV_per_angstrom": 0.019, "relaxation_settled": true, "thickest_mixed_layer_angstrom": 0.0, "contact_atoms": 32, "contact_atoms_over_3.6_angstrom_from_the_semiconductors": 18, "structure_from_the_learned_potential": {"lattice_angstrom": [[4.468, 4.468, 0.0], [-4.468, 4.468, 0.0], [-1.983, 0.106, 39.006]], "species": ["Mo", "Mo", "Mo", "Mo", "Mo", "Mo", "Mo", "Mo", "Mo", "Mo", "Mo", "Mo", "Zn", "Te", "Te", "Cd", "Te", "Te", "Zn", "Zn", "Te", "Te", "Cd", "Cd", "Te", "Te", "Zn", "Zn", "Te", "Te", "Cd", "Cd", "Te", "Te", "Zn", "Zn", "Te", "Te", "Cd", "Cd", "Te", "Te", "Zn", "Te", "Te", "Zn", "Mo", "Mo", "Mo", "Mo", "Mo", "Mo", "Mo", "Mo", "Mo", "Mo", "Mo", "Mo", "Mo", "Mo", "Mo", "Mo", "Mo", "Mo", "Mo", "Mo"], "cartesian_positions_angstrom": [[1.987, 6.693, -16.984], [-0.246, 4.459, -16.966], [4.221, 4.46, -16.966], [1.987, 2.226, -16.968], [-2.478, 4.46, -15.368], [1.991, 4.462, -15.368], [-0.237, 2.226, -15.289], [-0.252, 6.693, -15.295], [1.967, 6.696, -13.911], [-0.236, 4.474, -13.876], [4.232, 4.45, -13.876], [2.007, 2.228, -13.85], [-0.28, 2.229, -12.269], [1.993, 4.506, -12.128], [-2.475, 4.419, -12.13], [-2.149, 6.694, -10.138], [-0.29, 2.233, -9.382], [0.374, 6.698, -9.3], [-0.007, -0.044, -7.85], [-0.006, 4.507, -7.845], [2.234, 4.468, -6.376], [-2.234, 4.468, -6.376], [2.234, 2.234, -4.653], [2.234, 6.702, -4.653], [0.0, 6.702, -2.929], [0.0, 2.234, -2.929], [0.0, 0.0, -1.464], [0.0, 4.468, -1.464], [2.234, 4.468, 0.0], [-2.234, 4.468, 0.0], [2.234, 2.234, 1.724], [2.234, 6.702, 1.724], [0.0, 6.702, 3.447], [0.0, 2.234, 3.447], [0.0, 0.0, 4.912], [0.0, 4.468, 4.912], [2.234, 4.468, 6.376], [-2.234, 4.468, 6.376], [2.178, 2.245, 8.099], [2.307, 6.712, 8.101], [0.008, 1.957, 9.846], [0.006, 6.797, 9.849], [0.009, 4.357, 10.627], [2.229, 4.547, 12.472], [-2.217, 4.546, 12.479], [0.007, 6.84, 12.659], [0.01, 4.537, 14.23], [-2.214, 2.314, 14.251], [2.225, 2.32, 14.25], [0.006, 0.132, 14.272], [0.007, 6.789, 15.658], [0.008, 2.335, 15.674], [-2.235, 4.56, 15.739], [2.249, 4.56, 15.741], [0.004, 4.565, 17.334], [2.239, 2.329, 17.342], [-2.231, 2.33, 17.343], [0.005, 0.094, 17.347], [2.239, 4.564, 18.878], [0.007, 6.798, 18.856], [0.006, 2.33, 18.865], [-2.226, 4.563, 18.877], [0.005, 4.564, 20.499], [2.238, 2.331, 20.513], [-2.229, 2.331, 20.52], [0.005, 0.098, 20.501]]}, "structure_relaxed_in_r2scan": {"lattice_angstrom": [[4.468, 4.468, 0.0], [-4.468, 4.468, 0.0], [-1.962, 0.106, 38.955]], "species": ["Mo", "Mo", "Mo", "Mo", "Mo", "Mo", "Mo", "Mo", "Mo", "Mo", "Mo", "Mo", "Zn", "Te", "Te", "Cd", "Te", "Te", "Zn", "Zn", "Te", "Te", "Cd", "Cd", "Te", "Te", "Zn", "Zn", "Te", "Te", "Cd", "Cd", "Te", "Te", "Zn", "Zn", "Te", "Te", "Cd", "Cd", "Te", "Te", "Zn", "Te", "Te", "Zn", "Mo", "Mo", "Mo", "Mo", "Mo", "Mo", "Mo", "Mo", "Mo", "Mo", "Mo", "Mo", "Mo", "Mo", "Mo", "Mo", "Mo", "Mo", "Mo", "Mo"], "cartesian_positions_angstrom": [[1.959, 6.697, -16.955], [-0.273, 4.464, -16.946], [4.194, 4.464, -16.946], [1.962, 2.231, -16.939], [-2.508, 4.458, -15.352], [1.961, 4.471, -15.349], [-0.268, 2.231, -15.313], [-0.276, 6.698, -15.354], [1.921, 6.703, -13.895], [-0.277, 4.492, -13.884], [4.2, 4.436, -13.884], [1.995, 2.225, -13.863], [-0.303, 2.23, -12.26], [1.95, 4.484, -12.116], [-2.516, 4.445, -12.103], [-2.119, 6.698, -10.074], [-0.268, 2.233, -9.408], [0.404, 6.701, -9.271], [-0.013, -0.048, -7.85], [-0.013, 4.515, -7.849], [2.234, 4.468, -6.376], [-2.234, 4.468, -6.376], [2.234, 2.234, -4.653], [2.234, 6.702, -4.653], [0.0, 6.702, -2.929], [0.0, 2.234, -2.929], [0.0, 0.0, -1.464], [0.0, 4.468, -1.464], [2.234, 4.468, 0.0], [-2.234, 4.468, 0.0], [2.234, 2.234, 1.724], [2.234, 6.702, 1.724], [0.0, 6.702, 3.447], [0.0, 2.234, 3.447], [0.0, 0.0, 4.912], [0.0, 4.468, 4.912], [2.234, 4.468, 6.376], [-2.234, 4.468, 6.376], [2.172, 2.244, 8.104], [2.302, 6.713, 8.104], [0.003, 1.92, 9.828], [0.003, 6.775, 9.874], [0.011, 4.319, 10.526], [2.222, 4.575, 12.462], [-2.214, 4.576, 12.465], [0.007, 6.836, 12.659], [0.005, 4.536, 14.242], [-2.192, 2.334, 14.251], [2.201, 2.337, 14.245], [0.002, 0.145, 14.257], [0.001, 6.801, 15.677], [0.004, 2.339, 15.723], [-2.242, 4.57, 15.716], [2.248, 4.573, 15.718], [-0.0, 4.57, 17.307], [2.236, 2.339, 17.312], [-2.232, 2.34, 17.318], [0.0, 0.106, 17.316], [2.234, 4.572, 18.851], [0.001, 6.805, 18.839], [-0.002, 2.336, 18.872], [-2.234, 4.57, 18.851], [0.001, 4.572, 20.469], [2.238, 2.337, 20.452], [-2.235, 2.337, 20.481], [0.001, 0.103, 20.474]]}}, {"contact_face": "(110)", "contact_strains_percent": [6.3, 0.3], "area_angstrom2": 59.9, "formula": "Cd11Mo56Te29Zn12", "electron_barrier_eV": 1.09, "hole_barrier_eV": 0.39, "interface_energy_J_per_m2": 1.42, "rough_electron_barriers_at_the_semiconductors_upper_and_lower_faces_from_the_field_in_its_middle_eV": [0.72, 1.46], "depth_of_the_deepest_atom_whose_bonding_differs_from_the_bulks_angstrom": 3.5, "k_mesh": [4, 4, 1], "largest_force_eV_per_angstrom": 0.062, "relaxation_settled": true, "thickest_mixed_layer_angstrom": 0.0, "contact_atoms": 56, "contact_atoms_over_3.6_angstrom_from_the_semiconductors": 40, "structure_from_the_learned_potential": {"lattice_angstrom": [[4.468, 4.468, 0.0], [-8.936, 4.468, 0.0], [1.934, -4.176, 42.573]], "species": ["Mo", "Mo", "Mo", "Mo", "Mo", "Mo", "Mo", "Mo", "Mo", "Mo", "Mo", "Mo", "Mo", "Mo", "Mo", "Mo", "Te", "Te", "Te", "Te", "Cd", "Cd", "Te", "Te", "Te", "Zn", "Zn", "Zn", "Te", "Te", "Te", "Cd", "Cd", "Cd", "Te", "Te", "Te", "Zn", "Zn", "Zn", "Te", "Te", "Te", "Cd", "Cd", "Cd", "Te", "Te", "Te", "Zn", "Zn", "Zn", "Te", "Te", "Te", "Cd", "Cd", "Cd", "Te", "Te", "Te", "Zn", "Zn", "Te", "Te", "Zn", "Te", "Te", "Mo", "Mo", "Mo", "Mo", "Mo", "Mo", "Mo", "Mo", "Mo", "Mo", "Mo", "Mo", "Mo", "Mo", "Mo", "Mo", "Mo", "Mo", "Mo", "Mo", "Mo", "Mo", "Mo", "Mo", "Mo", "Mo", "Mo", "Mo", "Mo", "Mo", "Mo", "Mo", "Mo", "Mo", "Mo", "Mo", "Mo", "Mo", "Mo", "Mo"], "cartesian_positions_angstrom": [[0.773, 3.565, -16.907], [-1.452, 1.334, -16.906], [-5.381, 7.492, -16.83], [0.227, 6.346, -16.802], [-2.047, 4.152, -16.745], [-7.576, 5.22, -16.754], [-4.808, 4.68, -16.73], [-2.574, 6.917, -16.729], [1.909, 4.67, -14.846], [-0.349, 2.457, -14.838], [-3.824, 5.93, -14.713], [-5.829, 3.471, -14.698], [-6.532, 6.394, -14.611], [-4.291, 8.647, -14.591], [-3.07, 2.954, -14.569], [-0.859, 5.189, -14.567], [-1.458, 1.313, -12.664], [0.778, 3.586, -12.667], [-6.954, 4.602, -12.491], [-2.772, 4.85, -12.504], [-4.836, 2.408, -12.08], [-6.689, 6.516, -9.866], [-4.09, 6.722, -9.371], [-4.319, 2.23, -9.369], [-0.336, 2.201, -9.239], [-4.434, 4.464, -7.922], [-0.003, -0.055, -7.821], [-0.022, 4.482, -7.891], [-6.702, 4.468, -6.376], [2.234, 4.468, -6.376], [-2.234, 4.468, -6.376], [-2.234, 6.702, -4.653], [-6.702, 6.702, -4.653], [-2.234, 2.234, -4.653], [-4.468, 2.234, -2.929], [-4.468, 6.702, -2.929], [0.0, 2.234, -2.929], [-4.468, 4.468, -1.464], [0.0, 0.0, -1.464], [0.0, 4.468, -1.464], [-6.702, 4.468, 0.0], [2.234, 4.468, 0.0], [-2.234, 4.468, 0.0], [-2.234, 6.702, 1.724], [-6.702, 6.702, 1.724], [-2.234, 2.234, 1.724], [-4.468, 2.234, 3.447], [-4.468, 6.702, 3.447], [0.0, 2.234, 3.447], [-4.468, 4.468, 4.912], [0.0, 0.0, 4.912], [0.0, 4.468, 4.912], [-6.702, 4.468, 6.376], [2.234, 4.468, 6.376], [-2.234, 4.468, 6.376], [-2.367, 6.67, 8.112], [-6.578, 6.655, 8.182], [-2.231, 2.225, 8.036], [-4.494, 2.675, 9.577], [-4.457, 7.03, 9.944], [-0.039, 2.277, 9.917], [0.105, 4.763, 10.286], [-4.606, 6.64, 12.561], [2.261, 4.317, 12.637], [-6.892, 4.557, 12.647], [-0.057, 2.045, 12.639], [-1.215, 5.535, 12.881], [-3.416, 3.336, 12.898], [-5.07, 4.94, 14.765], [-2.836, 7.193, 14.755], [0.454, 3.902, 14.776], [-1.811, 1.665, 14.774], [-5.588, 7.696, 14.914], [0.979, 1.139, 14.94], [-0.076, 6.66, 15.05], [-2.295, 4.421, 15.077], [4.39, 4.419, 16.948], [2.165, 2.186, 16.95], [1.619, 4.952, 16.967], [-6.245, 3.882, 16.971], [-3.983, 6.093, 17.01], [-0.635, 2.743, 17.015], [-1.189, 5.541, 17.114], [-3.429, 3.301, 17.111], [1.04, 1.066, 19.213], [-5.118, 4.994, 19.188], [3.269, 3.306, 19.213], [-1.737, 1.61, 19.194], [-2.308, 4.418, 19.235], [-2.887, 7.226, 19.185], [0.497, 3.84, 19.194], [-0.075, 6.65, 19.228], [2.154, 2.185, 21.385], [-3.99, 6.095, 21.379], [4.39, 4.417, 21.38], [-0.636, 2.74, 21.397], [-1.196, 5.536, 21.391], [-6.222, 3.859, 21.383], [1.597, 4.975, 21.403], [-3.428, 3.301, 21.398], [3.255, 3.314, 23.586], [-2.874, 7.212, 23.552], [1.021, 1.084, 23.585], [0.477, 3.86, 23.574], [-0.062, 6.637, 23.582], [-5.111, 4.98, 23.542], [-1.749, 1.618, 23.573], [-2.298, 4.399, 23.579]]}, "structure_relaxed_in_r2scan": {"lattice_angstrom": [[4.468, 4.468, 0.0], [-8.936, 4.468, 0.0], [1.945, -4.168, 42.537]], "species": ["Mo", "Mo", "Mo", "Mo", "Mo", "Mo", "Mo", "Mo", "Mo", "Mo", "Mo", "Mo", "Mo", "Mo", "Mo", "Mo", "Te", "Te", "Te", "Te", "Cd", "Cd", "Te", "Te", "Te", "Zn", "Zn", "Zn", "Te", "Te", "Te", "Cd", "Cd", "Cd", "Te", "Te", "Te", "Zn", "Zn", "Zn", "Te", "Te", "Te", "Cd", "Cd", "Cd", "Te", "Te", "Te", "Zn", "Zn", "Zn", "Te", "Te", "Te", "Cd", "Cd", "Cd", "Te", "Te", "Te", "Zn", "Zn", "Te", "Te", "Zn", "Te", "Te", "Mo", "Mo", "Mo", "Mo", "Mo", "Mo", "Mo", "Mo", "Mo", "Mo", "Mo", "Mo", "Mo", "Mo", "Mo", "Mo", "Mo", "Mo", "Mo", "Mo", "Mo", "Mo", "Mo", "Mo", "Mo", "Mo", "Mo", "Mo", "Mo", "Mo", "Mo", "Mo", "Mo", "Mo", "Mo", "Mo", "Mo", "Mo", "Mo", "Mo"], "cartesian_positions_angstrom": [[0.775, 3.561, -16.931], [-1.464, 1.326, -16.934], [-5.405, 7.504, -16.869], [0.252, 6.334, -16.842], [-2.019, 4.128, -16.775], [-7.595, 5.237, -16.773], [-4.815, 4.679, -16.776], [-2.582, 6.912, -16.77], [1.895, 4.671, -14.853], [-0.356, 2.449, -14.849], [-3.818, 5.926, -14.756], [-5.827, 3.467, -14.732], [-6.487, 6.374, -14.649], [-4.288, 8.614, -14.61], [-3.086, 2.985, -14.616], [-0.872, 5.193, -14.592], [-1.399, 1.23, -12.668], [0.744, 3.612, -12.675], [-6.924, 4.591, -12.526], [-2.791, 4.85, -12.525], [-4.794, 2.377, -12.116], [-6.685, 6.558, -9.762], [-4.076, 6.747, -9.375], [-4.316, 2.239, -9.384], [-0.347, 2.206, -9.236], [-4.431, 4.489, -7.925], [-0.008, -0.046, -7.808], [-0.025, 4.488, -7.889], [-6.702, 4.468, -6.376], [2.234, 4.468, -6.376], [-2.234, 4.468, -6.376], [-2.234, 6.702, -4.653], [-6.702, 6.702, -4.653], [-2.234, 2.234, -4.653], [-4.468, 2.234, -2.929], [-4.468, 6.702, -2.929], [0.0, 2.234, -2.929], [-4.468, 4.468, -1.464], [0.0, 0.0, -1.464], [0.0, 4.468, -1.464], [-6.702, 4.468, 0.0], [2.234, 4.468, 0.0], [-2.234, 4.468, 0.0], [-2.234, 6.702, 1.724], [-6.702, 6.702, 1.724], [-2.234, 2.234, 1.724], [-4.468, 2.234, 3.447], [-4.468, 6.702, 3.447], [0.0, 2.234, 3.447], [-4.468, 4.468, 4.912], [0.0, 0.0, 4.912], [0.0, 4.468, 4.912], [-6.702, 4.468, 6.376], [2.234, 4.468, 6.376], [-2.234, 4.468, 6.376], [-2.376, 6.677, 8.098], [-6.592, 6.657, 8.194], [-2.251, 2.227, 8.028], [-4.508, 2.679, 9.586], [-4.453, 6.948, 9.969], [-0.069, 2.253, 9.949], [0.043, 4.743, 10.157], [-4.57, 6.656, 12.602], [2.26, 4.303, 12.665], [-6.889, 4.568, 12.673], [-0.059, 2.094, 12.661], [-1.246, 5.554, 12.89], [-3.384, 3.301, 12.905], [-5.08, 4.941, 14.797], [-2.83, 7.209, 14.789], [0.466, 3.903, 14.799], [-1.794, 1.638, 14.8], [-5.596, 7.681, 14.954], [0.964, 1.138, 14.972], [-0.08, 6.653, 15.054], [-2.303, 4.422, 15.078], [4.388, 4.411, 16.978], [2.157, 2.183, 16.985], [1.59, 4.976, 16.996], [-6.215, 3.856, 16.991], [-3.964, 6.079, 17.044], [-0.657, 2.756, 17.054], [-1.202, 5.535, 17.139], [-3.43, 3.302, 17.136], [1.038, 1.063, 19.199], [-5.133, 5.0, 19.195], [3.268, 3.303, 19.198], [-1.726, 1.605, 19.191], [-2.308, 4.412, 19.24], [-2.897, 7.232, 19.185], [0.51, 3.837, 19.196], [-0.075, 6.642, 19.234], [2.149, 2.184, 21.379], [-3.994, 6.089, 21.353], [4.384, 4.421, 21.364], [-0.63, 2.744, 21.361], [-1.189, 5.546, 21.375], [-6.228, 3.854, 21.363], [1.604, 4.97, 21.377], [-3.414, 3.304, 21.385], [3.258, 3.32, 23.547], [-2.871, 7.221, 23.509], [1.011, 1.095, 23.55], [0.486, 3.862, 23.546], [-0.05, 6.637, 23.538], [-5.108, 4.983, 23.493], [-1.744, 1.622, 23.543], [-2.279, 4.392, 23.536]]}}], "notes_on_the_results": {"notes": ["in cells 1 and 2 the two interfaces together are rich in the semiconductor's anions, as the search could choose among a face's endings and add atoms; a real contact with fewer to draw on could have another barrier", "the search could add or remove atoms at the chemical potentials given, as if from a reservoir, and the interface energy includes what that gained; had the two crystals been their only source, with pure elements left over or the alloy's proportions shifted, the same cells would give 1.71 J/m², or less if those elements reacted in turn", "along (001) this ordered alloy is a stack of pure planes, and the search tried only three of each face's four endings, so which parent compound's layer meets the contact, and a surplus of up to a plane, may come from that limit or from only a slight preference"]}, "run_times": ["structure search with the learned potential PET-MAD, 4 runs (66 to 142 atoms): 432 to 898 s each on 16 vCPUs (AMD EPYC).", "r²SCAN relaxation in our DFT code, 2 runs (66 to 108 atoms): 58 to 111 s each on 16 vCPUs (AMD EPYC).", "r²SCAN single point in our DFT code (66 atoms): 264 s on 16 vCPUs (Intel Xeon).", "r²SCAN single point in our DFT code (108 atoms): 282 s on 16 vCPUs (Intel Xeon)."]}